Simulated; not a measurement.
{"formula": "Mg14ZnVO16", "space_group": "P4/mmm", "property": "band gap", "method": {"name": "HSE06, without phonons or spin–orbit coupling", "program": "dft", "known_error": "In our tests on seven magnetic oxides of Ti or V, HSE06's gap was 0.9 to 2.2 eV wider than the measured one."}, "notes": ["Excitations within a partly filled d shell can absorb light far below this gap.", "The remaining notes are on the crystal's structure and ground state.", "r²SCAN+U can choose the wrong magnetic order, or give one to a crystal that really has none."], "values": {"band_gap_eV": 2.89, "gap_type": null, "least_direct_gap_eV": null, "sizes_of_the_largest_moments_within_atomic_spheres_μB": {"V": 2.19}}, "structure": {"cell": {"a": 8.436, "c": 4.22}, "sites": [["Mg", "2e", 0, 0.5, 0.5], ["Mg", "4k", 0.2494, 0.2494, 0.5], ["Mg", "4l", 0.2499, 0, 0], ["Mg", "4n", 0.249, 0.5, 0], ["Zn", "1b", 0, 0, 0.5], ["V", "1d", 0.5, 0.5, 0.5], ["O", "1a", 0, 0, 0], ["O", "1c", 0.5, 0.5, 0], ["O", "2f", 0, 0.5, 0], ["O", "4j", 0.2499, 0.2499, 0], ["O", "4m", 0.2525, 0, 0.5], ["O", "4o", 0.2454, 0.5, 0.5]], "relaxed_in": "r²SCAN+U (U = 1 eV on V)", "starting_structure": "a calculated one from the Materials Project"}, "ground_state": {"method": "r²SCAN+U", "program": "dft", "energy_above_hull_meV_per_atom": 25, "band_gap_eV": 2.16, "magnetic_order": "antiferromagnetic"}, "notes_on_the_results": {"notes": ["Whether the gap is direct is left open, since the calculated cell, of 64 atoms, is nearly 32 copies of a smaller one, whose bands it folds together."]}, "run_times": {"this_property": ["HSE06 single point with band energies (64 atoms, 6 k-points, bands at 4 k-points, spin-polarised): 46 s on 32 vCPUs (AMD EPYC)."]}}